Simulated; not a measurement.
{"formula": "Co2Ge3Se3", "space_group": "R-3", "property": "orbital make-up of the electronic states", "method": {"name": "r²SCAN, with Löwdin's projections of the states", "program": "our DFT code", "known_error": "In our tests on 61 crystals, our DFT code and VASP agreed within 0.05 eV on a centre and 1 point on a share nine times in ten, but another choice of orbitals often changes a share by 10 to 60% of itself, and typically moves a centre by 0.1 eV, or by 0.3 for an early metal's d and 0.7 for a metal's p."}, "notes": ["Our DFT code projects the states on free atoms' orbitals, made orthogonal by Löwdin's method, and our own script averages over energy, so counts and shares are approximate.", "A shell's centre is the mean energy of the middle 80% of its filled states, over all its element's atoms, and its marks are the means around their 10% and 90% points. Its count includes its share of the bonds, so a formally empty shell has one too.", "Energies are from the valence-band top, and states are counted down to −12 eV, or −17 for Ge 4s, Ge 4p and Se 4p. A shell may have gaps between its marks, so its centre is a mean and needn't be a level. Weight in a distant band can pull a mark far out, and the centre too.", "The shares of the highest filled and the lowest empty state are means over any states that are degenerate with them. Those within 0.3 eV can differ, since a flatter band nearby can outweigh that state.", "The rest of the states lies in shells that aren't named, such as most elements' outer s, or in no orbital, as between the atoms. Most metals' empty p shells aren't projected on, so their neighbours' counts and shares take in part of that weight.", "These states are calculated without spin–orbit coupling, which would split Se 4p."], "values": {"filled_shells": {"Co 3d": {"electrons_per_atom": 7.9, "centre_eV": -1.88, "lower_mark_eV": -3.9, "upper_mark_eV": -1.0}, "Ge 4s": {"electrons_per_atom": 1.6, "centre_eV": -8.23, "lower_mark_eV": -11.0, "upper_mark_eV": -3.6}, "Ge 4p": {"electrons_per_atom": 2.4, "centre_eV": -3.64, "lower_mark_eV": null, "upper_mark_eV": -1.2}, "Se 4p": {"electrons_per_atom": 4.3, "centre_eV": -3.91, "lower_mark_eV": -7.4, "upper_mark_eV": -1.3}}, "shares_within_0.3_eV_of_the_valence_band_top_percent": {"Se 4p": 40, "Ge 4p": 28, "Co 3d": 24, "Ge 4s": 2, "the rest": 6}, "shares_within_0.3_eV_of_the_conduction_band_bottom_percent": {"Co 3d": 52, "Se 4p": 16, "Ge 4p": 14, "Ge 4s": 11, "the rest": 7}, "shares_of_the_highest_filled_state_percent": {"Se 4p": 46, "Ge 4p": 26, "Co 3d": 22, "the rest": 6}, "shares_of_the_lowest_empty_state_percent": {"Co 3d": 57, "Se 4p": 15, "Ge 4p": 10, "Ge 4s": 10, "the rest": 7}}, "structure": {"cell": {"a": 11.719, "c": 14.382}, "sites": [["Co", "6c", 0, 0, 0.2499], ["Co", "18f", 0.0009, 0.5001, 0.2517], ["Ge", "18f", 0.0039, 0.167, 0.8396], ["Ge", "18f", 0.0575, 0.7864, 0.4433], ["Se", "18f", 0.0186, 0.1803, 0.3344], ["Se", "18f", 0.0541, 0.601, 0.6006]], "relaxed_in": "r²SCAN", "starting_structure": "a measured one from the Crystallography Open Database"}, "ground_state": {"method": "r²SCAN", "program": "our DFT code", "energy_above_hull_meV_per_atom": 0, "magnetic_order": "none"}, "notes_on_the_results": {"notes": ["Part of Ge 4p lies far down, among the s bands, which pull its lower mark down to −10.2 eV, so that isn't given as a value.", "The remaining notes are on the crystal's structure and ground state.", "An atom of Co has a shortest bond of 2.35 Å, against 2.10 in the starting structure.", "The crystal's relaxation began in space group R3 with 32 atoms in the primitive cell, and ended within 0.03 Å of the higher symmetry of space group R-3.", "At its size, the gap in r²SCAN is typically 20 to 40% too narrow, by our tests, and can be under half the real one."]}, "run_times": {"this_property": ["Our DFT code, r²SCAN single point with density of states (32 atoms, 4×4×4 k-mesh, 7×7×7 k-mesh for the density of states): 1.7 min on 16 vCPUs (AMD EPYC)."]}}